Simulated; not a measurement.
{"formula": "Ti3W2O12", "space_group": "Pbcn", "property": "effective masses", "method": {"name": "r²SCAN without spin–orbit coupling or phonons, as the bare bands' conductivity masses, averaged over each edge's carriers at 300 K", "program": "The DFT code and BoltzTraP2 26.3.1", "known_error": "We have no test on bands as narrow as its holes', whose masses depend strongly on the functional, and whose real carriers often hop as small polarons, while in our tests the electrons' masses of 12 semiconductors were 8% off HSE06's."}, "notes": ["A carrier's mass is the harmonic mean over directions.", "The distance to the next band is the least at one k-point, among the states within 0.1 eV of the edge.", "Coordinates of k are in the reciprocal axes of the conventional cell.", "The remaining notes are on the crystal's structure and ground state.", "The gap in r²SCAN is typically 20 to 30% too narrow, by our tests."], "values": {"electron_mass_mₑ": 1.2, "electron_masses_by_direction_mₑ": {"along c": 0.77, "along b": 0.86, "along a": 15}, "electron_density_of_states_mass_mₑ": 2.4, "effective_density_of_conduction_states_at_300_K_per_cm3": 9.1e+19, "conduction_bottom_at": "zone-boundary point k = (0, 0.5, 0)", "distance_to_the_next_conduction_band_eV": 0.0, "hole_mass_mₑ": 4.1, "hole_masses_by_direction_mₑ": {"along c": 3.2, "along b": 3.3, "along a": 8.0}, "hole_density_of_states_mass_mₑ": 5.1, "effective_density_of_valence_states_at_300_K_per_cm3": 2.9e+20, "valence_top_at": "Γ", "distance_to_the_next_valence_band_eV": 0.0}, "structure": {"cell": {"a": 12.956, "b": 9.249, "c": 9.326}, "sites": [["Ti", "4c", 0, 0.025, 0.25], ["Ti", "8d", 0.1411, 0.3925, 0.615], ["W", "8d", 0.1208, 0.2481, 0.9677], ["O", "8d", 0.0219, 0.3146, 0.5668], ["O", "8d", 0.0676, 0.1383, 0.1222], ["O", "8d", 0.0915, 0.0895, 0.8415], ["O", "8d", 0.1373, 0.4132, 0.0842], ["O", "8d", 0.1628, 0.3559, 0.8034], ["O", "8d", 0.2459, 0.3146, 0.5052]], "relaxed_in": "r²SCAN", "starting_structure": "a calculated one from the Alexandria database"}, "ground_state": {"method": "r²SCAN", "program": "dft", "energy_above_hull_meV_per_atom": 106, "magnetic_order": "none"}, "notes_on_the_results": {"notes": ["Two bands meet at the conduction bottom, to within 5 meV."]}, "run_times": {"this_property": ["r²SCAN single point with band energies, 6 runs (68 atoms, 8 k-points): from 16 s (bands at 4 k-points) to 5.3 min (bands at 320 k-points) on 16 vCPUs (AMD EPYC), summing to 16 min.", "BoltzTraP2, band interpolation and Boltzmann transport (68 atoms, 26 bands, 373 irreducible k-points): 10 s on 4 vCPUs (AMD EPYC).", "Together these used 4.4 vCPU-hours."]}}